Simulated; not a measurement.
{"formula": "CoIr", "space_group": "Pmmn", "property": "plasma frequency and Fermi velocity", "method": {"name": "r²SCAN", "program": "The DFT code and BoltzTraP2 26.3.1", "known_error": "In our tests on 28 metals, its plasma frequencies missed the measured ones by 13% in the median and were mostly too high, most of all in the magnets Fe and FeSn, at 1.7 and 2.6 times the measured."}, "notes": ["BoltzTraP2 interpolated the bands from 594 irreducible k-points. The sums over the Fermi surface are at 300 K, without spin–orbit coupling. The plasma frequency is Drude's, unscreened. All electrons are taken to have one mean free path λ, which isn't calculated. Correlations that make electrons heavier are left out.", "These are the figures of the magnetic order that is given, and can change much with that order.", "The remaining notes are on the crystal's structure and ground state.", "r²SCAN puts the magnetic metals Cr, Fe and Co too low in energy beside many of their compounds, so one that has been made can seem unstable, most of all where that element is among its competing phases.", "r²SCAN can give a metal moments that are too large, or that the real one lacks, and can choose the wrong order."], "caution": "The crystal's structure or ground state is in some doubt; see the notes after the results.", "structure": {"origin_choice": 2, "cell": {"a": 2.668, "b": 4.251, "c": 4.517}, "sites": [["Co", "2a", 0.25, 0.25, 0.0776], ["Ir", "2b", 0.25, 0.75, 0.4166]], "relaxed_in": "r²SCAN", "starting_structure": "a calculated one from the Alexandria database"}, "values": {"plasma_frequency_eV": 4.95, "rms_fermi_velocity_1e5_m_per_s": 3.91, "resistivity_times_mean_free_path_1e-16_ohm_m2": 8.66, "lowest_plasma_frequency_eV": 3.69, "highest_plasma_frequency_eV": 5.8, "resistivity_times_mean_free_path_along_best_axis_1e-16_ohm_m2": 7.03, "resistivity_times_mean_free_path_along_worst_axis_1e-16_ohm_m2": 15.2, "spin_polarisation_of_current_percent": 2}, "ground_state": {"method": "r²SCAN", "program": "dft", "energy_above_hull_meV_per_atom": 29, "magnetic_order": "ferromagnetic"}, "notes_on_the_results": {"notes": ["The plasma frequency is 5.80 eV along a, 5.14 along b and 3.69 along c, with a root mean square of 4.95.", "The resistivity times λ is 7.03 × 10⁻¹⁶ Ω m² along b, 7.24 along a and 15.2 along c, with a harmonic mean of 8.66.", "The mean plasma frequency is 3.53 eV for the majority spin and 3.47 eV for the minority spin, which add in squares. In these sums the two spins have 0.29 and 0.50 states per eV and atom, with root-mean-square velocities of 4.60 and 3.45 × 10⁵ m/s. With one relaxation time, the current's spin polarisation is 2%, in favour of the majority spin.", "The remaining notes are on the crystal's structure and ground state.", "Another structure of this formula, one from the Materials Project in space group P-6m2, lies 18 meV per atom below the crystal."]}, "run_times": {"this_property": ["r²SCAN single point with band energies, 3 runs (4 atoms, 3,960 k-points, spin-polarised): from 15 s (bands at 236 k-points) to 25 s (bands at 594 k-points) on 16 vCPUs (AMD EPYC), summing to 56 s.", "BoltzTraP2, band interpolation and Boltzmann transport, 2 runs (4 atoms, 15 bands): 10 s (236 irreducible k-points) and 14 s (594 irreducible k-points) on 4 vCPUs (AMD EPYC).", "Together these used 17 vCPU-minutes."]}}